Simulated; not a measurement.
{"formula": "LiTl2InCl6", "space_group": "Fm-3m", "property": "refractive index and optical absorption", "method": {"name": "r²SCAN+rVV10 by independent particles, moved to HSE06's gap, without excitons, local fields, phonons or spin–orbit coupling", "program": "dft", "known_error": "In our tests on 54 crystals with direct gaps over 1.2 eV, it missed the refractive index measured below the gap by 3% on average, while Abbe numbers were about a quarter too high, and absorption near the edge was often only half the measured."}, "notes": ["If p, d or f levels of Tl form a band edge, spin–orbit coupling mixes them, which can brighten a weak or forbidden transition, though not one that parity forbids.", "The onsets rest on HSE06's gap, which is too narrow in such halides, and leave out excitons, which lower a real edge and so take back part of that error. In our tests on five, that gap lay from 1.5 eV under the measured edge of absorption to 0.3 above it.", "In our tests on five halides of Tl or Pb, HSE06's gap with the coupling was 0.4 to 1.0 eV narrower than the measured one.", "The remaining notes are on the crystal's structure and ground state.", "Without spin–orbit coupling, the gap in r²SCAN+rVV10 of a halide of Tl or Pb is typically about 10% too narrow."], "structure": {"cell": {"a": 9.985}, "sites": [["Li", "4a", 0, 0, 0], ["Tl", "8c", 0.25, 0.25, 0.25], ["In", "4b", 0.5, 0.5, 0.5], ["Cl", "24e", 0.2496, 0, 0]], "relaxed_in": "r²SCAN+rVV10", "starting_structure": "a calculated one from the Materials Project"}, "values": {"refractive_index_at_long_wavelengths": 1.94, "electronic_permittivity": 3.75, "refractive_index_at_589_nm": 1.98, "abbe_number": 30, "onset_of_direct_absorption_at_1_per_μm_eV": 5.07, "onset_above_band_gap_eV": 0.71, "onset_of_direct_absorption_at_10_per_μm_eV": 5.55, "direct_absorption_at_589_nm_per_μm": 0, "efficiency_of_an_ideal_solar_cell_0.5_μm_thick_by_direct_absorption_percent": 0.0}, "ground_state": {"method": "r²SCAN+rVV10", "program": "dft", "energy_above_hull_meV_per_atom": 6, "magnetic_order": "none"}, "notes_on_the_results": {"notes": ["Every transition is moved up by 0.79 eV, which makes the least direct gap 4.44 eV, as in HSE06. The band gap in HSE06 is 4.37 eV, and without phonons nothing is absorbed between the two.", "The transition across r²SCAN+rVV10's least direct gap, at Γ, is forbidden or nearly so: its Kane energy 2|p|²/m is under 0.01 eV. The first transition at that point whose mean Kane energy is 1 eV or more lies 0.64 eV higher.", "Direct absorption that is under 1 per μm, but can still matter in a thick piece, begins at the least direct gap of 4.44 eV.", "Up to 11 eV, the mean ε₂, smoothed by 0.1 eV, has peaks of 7.4 at 6.5 eV, 7.1 at 7.8 eV and 3.5 at 9.6 eV.", "The remaining notes are on the crystal's structure and ground state.", "Another structure of this formula, one from Alexandria in space group P2_1/c, lies 6 meV per atom below the crystal."]}, "run_times": {"this_property": ["HSE06 single point with band energies (10 atoms, 3×3×3 k-mesh, bands at 3 k-points): 6 s on 16 vCPUs (Intel Xeon).", "r²SCAN+rVV10 single point with independent-particle optics (10 atoms, 4×4×4 k-mesh, 88 bands, k·p interpolation between the k-points): 31 s on 4 vCPUs (Intel Xeon).", "r²SCAN+rVV10 single point with independent-particle optics (10 atoms, 4×4×4 k-mesh, 1 k-point for the optics, 24 empty bands): 19 s on 4 vCPUs (Intel Xeon).", "Together these used 4.9 vCPU-minutes."]}}